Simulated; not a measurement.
{"formula": "C12H13N3", "space_group": "P-1", "property": "electric field gradients and quadrupole couplings", "method": {"name": "r²SCAN+rVV10", "program": "dft", "known_error": "In our tests on 74 crystals, 83 quadrupole couplings of various elements lay typically 10% from the measured ones, and within 25% four times in five, though small ones can be far off."}, "notes": ["The gradients are for atoms at rest. Vzz is the tensor's principal value of largest size. A coupling is the size of eQVzz/h, for the isotope's tabulated quadrupole moment Q (Stone, IAEA, INDC(NDS)-0833, 2021). A site's number counts its element's sites in the structure's order.", "Our tests had no ²H, and no ¹⁴N in a molecule. Where water or a CH₃, NH₃ or NH₄ group turns, a measured coupling is an average, and can be far smaller.", "The remaining notes are on the crystal's structure and ground state.", "In a crystal of molecules, the gap in r²SCAN+rVV10 was typically 35 to 45% narrower than by G₀W₀ in our tests."], "structure": {"cell": {"a": 6.811, "b": 7.425, "c": 10.209, "alpha": 98.21, "beta": 92.22, "gamma": 103.1}, "sites": [["C", "2i", 0.1192, 0.01, 0.3291], ["C", "2i", 0.1541, 0.2139, 0.1122], ["C", "2i", 0.1786, 0.2183, 0.3547], ["C", "2i", 0.2089, 0.3135, 0.4818], ["C", "2i", 0.2347, 0.5148, 0.7475], ["C", "2i", 0.2612, 0.5106, 0.5079], ["C", "2i", 0.2699, 0.5062, 0.2703], ["C", "2i", 0.2781, 0.6102, 0.6393], ["C", "2i", 0.2993, 0.6029, 0.3971], ["C", "2i", 0.3091, 0.6067, 0.1544], ["C", "2i", 0.3297, 0.8062, 0.6627], ["C", "2i", 0.3324, 0.149, 0.0526], ["H", "2i", 0.0367, 0.0417, 0.7133], ["H", "2i", 0.0266, 0.096, 0.1148], ["H", "2i", 0.1038, 0.3072, 0.0524], ["H", "2i", 0.1318, 0.9582, 0.4228], ["H", "2i", 0.1668, 0.6201, 0.1078], ["H", "2i", 0.1937, 0.2332, 0.5629], ["H", "2i", 0.2175, 0.9517, 0.2621], ["H", "2i", 0.2968, 0.0995, 0.9465], ["H", "2i", 0.3566, 0.7533, 0.4096], ["H", "2i", 0.3704, 0.037, 0.0994], ["H", "2i", 0.3845, 0.5343, 0.0791], ["H", "2i", 0.4054, 0.7451, 0.1891], ["H", "2i", 0.4666, 0.2641, 0.0635], ["N", "2i", 0.1977, 0.432, 0.8357], ["N", "2i", 0.2014, 0.3151, 0.2493], ["N", "2i", 0.3722, 0.9693, 0.6792]], "relaxed_in": "r²SCAN+rVV10", "starting_structure": "a measured one from the Crystallography Open Database"}, "values": {"sites": {"C1": {"Vzz_1e21_V_per_m2": 1.22, "asymmetry": 0.12}, "C2": {"Vzz_1e21_V_per_m2": 3.78, "asymmetry": 0.33}, "C3": {"Vzz_1e21_V_per_m2": -3.23, "asymmetry": 0.54}, "C4": {"Vzz_1e21_V_per_m2": 1.74, "asymmetry": 0.16}, "C5": {"Vzz_1e21_V_per_m2": -3.56, "asymmetry": 0.08}, "C6": {"Vzz_1e21_V_per_m2": 3.66, "asymmetry": 0.29}, "C7": {"Vzz_1e21_V_per_m2": -3.34, "asymmetry": 0.56}, "C8": {"Vzz_1e21_V_per_m2": -3.08, "asymmetry": 0.48}, "C9": {"Vzz_1e21_V_per_m2": 1.76, "asymmetry": 0.2}, "C10": {"Vzz_1e21_V_per_m2": 1.3, "asymmetry": 0.44}, "C11": {"Vzz_1e21_V_per_m2": -3.62, "asymmetry": 0.09}, "C12": {"Vzz_1e21_V_per_m2": 1.0, "asymmetry": 0.08}, "H1": {"Vzz_1e21_V_per_m2": 2.69, "asymmetry": 0.04, "isotope": "2H", "quadrupole_coupling_size_MHz": 0.186, "highest_NQR_line_MHz": 0.141}, "H2": {"Vzz_1e21_V_per_m2": 2.75, "asymmetry": 0.08, "isotope": "2H", "quadrupole_coupling_size_MHz": 0.19, "highest_NQR_line_MHz": 0.146}, "H3": {"Vzz_1e21_V_per_m2": 2.67, "asymmetry": 0.08, "isotope": "2H", "quadrupole_coupling_size_MHz": 0.185, "highest_NQR_line_MHz": 0.142}, "H4": {"Vzz_1e21_V_per_m2": 2.8, "asymmetry": 0.04, "isotope": "2H", "quadrupole_coupling_size_MHz": 0.193, "highest_NQR_line_MHz": 0.147}, "H5": {"Vzz_1e21_V_per_m2": 2.71, "asymmetry": 0.03, "isotope": "2H", "quadrupole_coupling_size_MHz": 0.187, "highest_NQR_line_MHz": 0.142}, "H6": {"Vzz_1e21_V_per_m2": 2.85, "asymmetry": 0.1, "isotope": "2H", "quadrupole_coupling_size_MHz": 0.197, "highest_NQR_line_MHz": 0.153}, "H7": {"Vzz_1e21_V_per_m2": 2.83, "asymmetry": 0.05, "isotope": "2H", "quadrupole_coupling_size_MHz": 0.196, "highest_NQR_line_MHz": 0.149}, "H8": {"Vzz_1e21_V_per_m2": 2.77, "asymmetry": 0.04, "isotope": "2H", "quadrupole_coupling_size_MHz": 0.192, "highest_NQR_line_MHz": 0.146}, "H9": {"Vzz_1e21_V_per_m2": 2.82, "asymmetry": 0.1, "isotope": "2H", "quadrupole_coupling_size_MHz": 0.195, "highest_NQR_line_MHz": 0.151}, "H10": {"Vzz_1e21_V_per_m2": 2.82, "asymmetry": 0.04, "isotope": "2H", "quadrupole_coupling_size_MHz": 0.195, "highest_NQR_line_MHz": 0.148}, "H11": {"Vzz_1e21_V_per_m2": 2.84, "asymmetry": 0.07, "isotope": "2H", "quadrupole_coupling_size_MHz": 0.196, "highest_NQR_line_MHz": 0.15}, "H12": {"Vzz_1e21_V_per_m2": 2.72, "asymmetry": 0.05, "isotope": "2H", "quadrupole_coupling_size_MHz": 0.188, "highest_NQR_line_MHz": 0.143}, "H13": {"Vzz_1e21_V_per_m2": 2.79, "asymmetry": 0.04, "isotope": "2H", "quadrupole_coupling_size_MHz": 0.193, "highest_NQR_line_MHz": 0.146}, "N1": {"Vzz_1e21_V_per_m2": -6.95, "asymmetry": 0.73, "Vzz_axis": "towards a neighbouring C", "isotope": "14N", "quadrupole_coupling_size_MHz": 3.43, "highest_NQR_line_MHz": 3.2}, "N2": {"Vzz_1e21_V_per_m2": -5.21, "asymmetry": 0.02, "Vzz_axis": "at 89° to its shortest bond (to C)", "isotope": "14N", "quadrupole_coupling_size_MHz": 2.57, "highest_NQR_line_MHz": 1.94}, "N3": {"Vzz_1e21_V_per_m2": -6.84, "asymmetry": 0.75, "Vzz_axis": "towards a neighbouring C", "isotope": "14N", "quadrupole_coupling_size_MHz": 3.38, "highest_NQR_line_MHz": 3.17}}}, "ground_state": {"method": "r²SCAN+rVV10", "program": "dft", "energy_above_hull_meV_per_atom": 190, "magnetic_order": "none"}, "notes_on_the_results": {"notes": ["By Löwdin's projections, N1's p orbital along the axis of Vzz holds 1.49 electrons, and the two across it 1.15 each on average; N2's p orbital along the axis of Vzz holds 1.46 electrons, and the two across it 1.19 each on average; N3's p orbital along the axis of Vzz holds 1.48 electrons, and the two across it 1.15 each on average. These counts move charge from anions to cations, so they compare only between sites with like neighbours, and to about 0.03 electron. In our tests such counts followed large changes of a gradient, but not always those of about 10%."]}, "run_times": {"this_property": ["r²SCAN+rVV10 single point with electric field gradients (56 atoms, 80 k-points): 18 s on 16 vCPUs (AMD EPYC).", "r²SCAN+rVV10 single point (56 atoms, 80 k-points): 33 s on 16 vCPUs (AMD EPYC).", "Together these used 14 vCPU-minutes."]}}